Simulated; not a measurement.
{"formula": "Zn3PAt3", "space_group": "Pm", "property": "spin–orbit splittings at the band edges", "method": {"name": "r²SCAN with spin–orbit coupling", "program": "dft", "known_error": "In our tests on 11 semiconductors with no atom heavier than tellurium, r²SCAN's split-off energies were typically 5% under the measured ones (in Carrier and Wei, arXiv:cond-mat/0403409), while its gaps are usually too narrow, and its spin splittings have had only one test against measurement (Sakano et al., arXiv:1205.3005)."}, "notes": ["The bands, and so the gap, were made self-consistent with spin–orbit coupling, with no atom moved.", "Coordinates of k are in the reciprocal axes of the conventional cell.", "The remaining notes are on the crystal's structure and ground state.", "Nearly all the compounds of At from which the hull is built are copies of like elements' compounds, so a missing competing phase is likelier than usual.", "Spin–orbit coupling, left out unless a result names it, is strong in At. In our r²SCAN tests it raised four astatides' formation energies by 0.2 eV per At atom, lowered KAtF₄'s by as much, and narrowed the astatides' gaps by up to 0.9 eV.", "The gap in r²SCAN+rVV10 is typically 20 to 30% too narrow, by our tests.", "With spin–orbit coupling a gap in r²SCAN+rVV10 is usually too narrow, so it needn't be nearer the real one than the gap without."], "caution": "Some of these results are doubtful; see the notes after them.", "structure": {"cell": {"a": 7.001, "b": 4.17, "c": 7.437, "beta": 90.14}, "sites": [["Zn", "1a", 0, 0, 0], ["Zn", "1a", 0.4478, 0, 0.7413], ["Zn", "1b", 0.0283, 0.5, 0.6092], ["P", "1a", 0.1205, 0, 0.7136], ["At", "1a", 0.62, 0, 0.0656], ["At", "1b", 0.1342, 0.5, 0.221], ["At", "1b", 0.6224, 0.5, 0.547]], "relaxed_in": "r²SCAN+rVV10", "starting_structure": "a guess, made by putting other elements into another crystal's structure, with its cell estimated from like compounds, by learned potentials and a fit to DFT's volumes"}, "values": {"r²SCAN_gap_without_the_coupling_eV": 1.71, "r²SCAN_gap_with_the_coupling_eV": 1.0, "valence_top_at": "near k = (0.01, 0, −0.01)", "conduction_bottom_at": "near k = (0, 0.01, 0)", "valence_spin_splitting_meV": 9, "valence_spin_splitting_coefficient_α_eV_Å": 0.46, "conduction_spin_splitting_meV": 30, "conduction_spin_splitting_coefficient_α_eV_Å": 0.98}, "ground_state": {"method": "r²SCAN+rVV10", "program": "dft", "energy_above_hull_meV_per_atom": 4, "magnetic_order": "none"}, "notes_on_the_results": {"notes": ["Without the coupling, the valence edge at Γ has three levels within 246 meV. With it, the second pair of levels there lies 222 meV lower than the first, and the third 931 meV lower. The closest fit to one threefold level has a split-off energy of 801 meV. That doesn't count as a value, since without the coupling another level lies only 189 meV beyond them, and may be among those pairs.", "Without the coupling, the conduction edge isn't a threefold level that lies clear of the other bands, so it gets no split-off energy.", "Spins at the valence edge: the band's two branches lie 9.2 meV apart. The edge lies 0.013 Å⁻¹ from Γ, where time reversal makes them meet, and 2.2 meV higher than the band there. Near Γ they part by 2αk, with a linear coefficient α of 0.46 eV Å along [0 1 0], 0.36 along [1 0 −2], and next to nothing at right angles to both. The edge's offset is partly in a direction with less splitting, and parts the levels only as 0.010 Å⁻¹ would at the largest α. The spins keep mostly to one axis, along [1 0 0]. Their component along it makes up 91% of their squared length, with each direction of k weighted by its splitting squared. But the spin–orbit field that splits the branches keeps less to one axis than the spins do, since they follow it more fully along some axes than along others. The field's share, which is the largest α² over the sum of α² along α's three principal axes, is 63%, and counts as the overall share. Rashba's pattern makes up 62% of the spins' squared length, with the same weights.", "Spins at the conduction edge: the band's two branches lie 30 meV apart. The edge lies 0.016 Å⁻¹ from Γ, where time reversal makes them meet, and 7.3 meV lower than the band there. Near Γ they part by 2αk, with a linear coefficient α of 0.98 eV Å along [0 1 0], 0.70 along [1 0 −3], and next to nothing at right angles to both. The spins circle round the point at right angles to k, in Rashba's pattern. Their component along any one axis makes up at most 66% of their squared length, with each direction of k weighted by its splitting squared. Rashba's pattern makes up 97% of the spins' squared length, with the same weights."]}, "run_times": {"this_property": ["r²SCAN single point, 2 runs (7 atoms): 17 s (48 k-points) and 68 s (192 k-points) on 4 vCPUs (Intel Xeon).", "r²SCAN single point with band energies, 2 runs (7 atoms, 48 k-points): 18 s (bands at 5 k-points) and 58 s (bands at 92 k-points) on 4 vCPUs (Intel Xeon).", "r²SCAN+SOC single point with band energies (7 atoms, 48 k-points, with a search for the band edges over many further k-points): 2.4 min on 16 vCPUs (AMD EPYC).", "Together these used 49 vCPU-minutes."]}}